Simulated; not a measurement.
{"formula": "Li3SmAs2", "space_group": "P-3m1", "property": "band gap", "method": {"name": "HSE06, without phonons or spin–orbit coupling", "program": "our DFT code", "known_error": "In our tests on six semiconductors with 4f electrons in the core, HSE06's gap was narrower than the measured one, mostly an edge of absorption, by 0.35 eV on average and by up to 0.6."}, "notes": ["Real 4f levels can lie within the gap, and absorb light below it.", "The remaining notes are on the crystal's structure and ground state.", "Sm is calculated as trivalent, with its 4f electrons held in the core, so their moment and levels are left out. Its PAW file is pslibrary's, regenerated with an added f projector that was set by agreement with VASP.", "Sm's empty 4f level may really lie below the conduction band, and narrow the gap."], "values": {"band_gap_eV": 0.52, "gap_type": "indirect", "valence_top_at": "Γ", "conduction_bottom_at": "L", "least_direct_gap_eV": 1.46, "least_direct_gap_at": "L"}, "structure": {"cell": {"a": 4.263, "c": 6.877}, "sites": [["Li", "1a", 0, 0, 0], ["Li", "2d", "1/3", "2/3", 0.1445], ["Sm", "1b", 0, 0, 0.5], ["As", "2d", "1/3", "2/3", 0.7553]], "relaxed_in": "r²SCAN", "starting_structure": "a calculated one, made by putting other elements into a structure from the Materials Project or the Crystallography Open Database and relaxing it with the learned potential PET-OMat"}, "ground_state": {"method": "r²SCAN", "program": "our DFT code", "energy_above_hull_meV_per_atom": 0, "band_gap_eV": 0.36, "magnetic_order_without_4f_moments": "none"}, "run_times": {"this_property": ["Our DFT code, HSE06 single point with band energies (6 atoms, 196 k-points, bands at 2 k-points): 22 s on 16 vCPUs (AMD EPYC)."]}}